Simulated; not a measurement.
{"formula": "SrAg2PuCl8", "space_group": "P-1", "property": "Bader charges", "method": {"name": "r²SCAN+U (U = 1 eV on Pu), with Bader's analysis of the density", "program": "our DFT code", "known_error": "In our tests on over 100 crystals, our DFT code's and VASP's mean charges of an element differed by 0.01 e in the median, and by about 0.3 e at most, in perchlorates, where our DFT code's match a calculation with all the electrons."}, "notes": ["Sites are numbered by element in the order of the structure's list, and are given only where an element's atoms differ by 0.05 e or more.", "A Bader charge is not an oxidation state: in a salt it's usually smaller, and in an alloy it also counts how the atoms share the space.", "Our own script averages the atoms' charges, and gives any maximum of the density on a bond between two like atoms of a non-metal or metalloid to those atoms.", "The values leave out spin–orbit coupling.", "The remaining notes are on the crystal's structure and ground state.", "r²SCAN+U can choose the wrong magnetic order, or give one to a crystal that really has none."], "caution": "The crystal's structure or ground state is in some doubt; see the notes after the results.", "structure": {"cell": {"a": 6.263, "b": 6.431, "c": 8.539, "alpha": 91.74, "beta": 92.88, "gamma": 91.2}, "sites": [["Ag", "2i", 0.4664, 0.4762, 0.7651], ["Sr", "1a", 0, 0, 0], ["Pu", "1b", 0, 0, 0.5], ["Cl", "2i", 0.2177, 0.8263, 0.2771], ["Cl", "2i", 0.2344, 0.8442, 0.7317], ["Cl", "2i", 0.2644, 0.3219, 0.5128], ["Cl", "2i", 0.276, 0.3495, 0.02]], "relaxed_in": "r²SCAN+U (U = 1 eV on Pu)", "starting_structure": "a calculated one from the Alexandria database"}, "values": {"mean_charges_e": {"Ag": 0.68, "Sr": 1.64, "Pu": 2.27, "Cl": -0.66}, "charges_of_unlike_sites_e": {"Cl1": -0.66, "Cl2": -0.67, "Cl3": -0.6, "Cl4": -0.7}, "mean_basin_volumes_Å3": {"Ag": 20.7, "Sr": 19.3, "Pu": 18.4, "Cl": 32.4}}, "ground_state": {"method": "r²SCAN+U", "program": "our DFT code", "energy_above_hull_meV_per_atom": 43, "magnetic_order": "antiferromagnetic", "kind_of_order_is_decided_in_this_method": false}, "notes_on_the_results": {"notes": ["The remaining notes are on the crystal's structure and ground state.", "The ground state's moments on plutonium are the spins alone, without the orbital moments that spin–orbit coupling brings. The real moments on plutonium, and their order, may be quite different, or they may vanish.", "The magnetic order is undecided, since the lowest states are too close to rank with confidence.", "The gap depends on the order: in r²SCAN+U and on the same k-points, another state, with a net moment of 4.0 μB per formula unit, has a gap that is 0.06 eV narrower."]}, "run_times": {"this_property": ["Our DFT code, r²SCAN+U single point with Bader charges (24 atoms, 60 k-points, spin-polarised): 1.7 min on 16 vCPUs (Intel Xeon)."]}}